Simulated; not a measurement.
{"formula": "RhPdIn2", "space_group": "P4/mmm", "property": "optical response and colour of a metal", "method": {"name": "r²SCAN", "program": "dft", "known_error": "In our tests on 21 metals, its reflectance near 633 nm missed the measured one by 4 percentage points in the median, but by 19 to 28 in copper, TiN and AuAl₂, and in an earlier test by 38 in VN."}, "notes": ["The spectrum is that of independent particles, without local fields or spin–orbit coupling. The free electrons' damping isn't calculated, but taken as 0.1 eV. The transitions between bands are smeared by 0.1 eV, and their lifetimes, which would smooth peaks and dips, are left out.", "A reflectance is a flat surface's at normal incidence, and the colour is that of its mirror reflection in daylight. They and ε are means over polarisations. The film is free-standing and has that mean ε, and the sunlight is AM1.5G. The sphere is far smaller than the wavelength, and a value for a range is a mean over photon energy.", "The lowest plasmon is taken as the first energy at which ε₁ rises through zero with an ε₂ under 2, or under 5 if that zero is sharp. The strongest peak of energy loss can lie far higher. Over 8 eV ε₁ often grazes zero, so the plasmon can be many eV wide, and another zero could have counted. Its energy hasn't been tested against measurement."], "structure": {"cell": {"a": 3.155, "c": 6.813}, "sites": [["Rh", "1a", 0, 0, 0], ["Pd", "1b", 0, 0, 0.5], ["In", "2h", 0.5, 0.5, 0.2442]], "relaxed_in": "r²SCAN", "starting_structure": "a calculated one from the Alexandria database"}, "values": {"unscreened_plasma_energy_of_free_electrons_eV": 5.99, "least_unscreened_plasma_energy_over_polarisations_eV": 5.41, "polarisation_of_plasmon_and_onset": "along c", "lowest_plasmon_eV": 11.82, "interband_onset_eV": null, "reflectance_percent": {"450 nm": 39, "550 nm": 39, "633 nm": 48, "650 nm": 50}, "permittivity_at_633_nm": {"ε1": -2.0, "ε2": 9.2}, "interband_ε2": {"0.5 eV": 44, "0.75 eV": 27, "1 eV": 12, "1.25 eV": 8.2, "1.5 eV": 7.7, "2 eV": 8.7, "3 eV": 9.2, "5 eV": 8.8}, "plasmonic_quality_−ε1/ε2_at_633_nm": 0.22, "colour_CIELAB": {"L*": 70, "a*": 6, "b*": 2, "C*": 6}, "sunlight_absorbed_by_an_opaque_piece_percent": 40, "daylight_through_a_10_nm_film_percent": 43, "width_of_hyperbolic_range_eV": 0.0, "absorption_of_a_small_sphere_in_water_um2_per_um3": {"400 to 700 nm": 23, "700 to 1350 nm": 8.1}, "mean_interband_ε2_from_800_to_2500_nm": 18}, "ground_state": {"method": "r²SCAN", "program": "dft", "energy_above_hull_meV_per_atom": 17, "magnetic_order": "none"}, "notes_on_the_results": {"notes": ["The free electrons' plasma energy is 5.99 eV (5.4 across c and 7.0 along c). The plasmon is given for light polarised along c, where the crystal conducts best. That polarisation's ε₁ first rises through zero at 2.22 eV, but with an ε₂ of 7.2 that is too damped to count as a plasmon. The lowest zero that is sharp, or has little loss, is the plasmon at 11.82 eV.", "Up to 8 eV, the mean ε₂ of the transitions between bands has local peaks of 9.8 at 2.7 eV, 9.7 at 4.8 eV and 9.8 at 5.8 eV. For light polarised along c, the ε₂ of the transitions between bands is already over 1 at 0.3 eV, the lowest energy that is looked at, so no onset is given. A clear window, in which it stays under 1 just above the plasmon, is looked for only where the plasmon lies under 5 eV.", "At 633 nm, by axis, ε is −0.71 + 10i across c and −4.5 + 6.7i along c. Depending on the polarisation, it reflects 44% across c and 55% along c, a contrast of 10 points by the unrounded values.", "Between 0.5 and 5 eV, a small sphere of it in water absorbs with its most prominent peak at 3.89 eV, where its cross-section for each volume is 40 μm² per μm³ and ε is −0.35 + 7.5i for the polarisation that absorbs most. The sphere's plasmon needs ε₁ near −3.5 and a small ε₂.", "From 3.16 eV to 4.14 eV, ε₁ is negative for one polarisation and positive for another, and that is the widest of several such stretches. But to count as hyperbolic it has to be larger in size than ε₂ in both, and no such range is 0.05 eV wide. Within that stretch it comes nearest at 3.64 eV, where ε is 1.4 + 8.5i across c and −0.92 + 8.6i along c."]}, "run_times": {"this_property": ["r²SCAN single point with independent-particle optics (4 atoms, 968 k-points, 484-point k-mesh for the optics, 63 bands, k·p interpolation between the k-points): 39 s on 4 vCPUs (AMD EPYC)."]}}